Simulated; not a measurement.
{"formula": "B2AsP", "space_group": "P-4m2", "property": "point defect", "of": {"defect": "As vacancy"}, "method": {"name": "HSE06 supercell at one k-point, with the atoms held where r²SCAN left them after a search in PBEsol, and corrected for its size", "program": "VASP 6.6.1, with our DFT code for the band gap and the permittivities, and pydefect 0.10.1 for the correction", "known_error": "Seven anion vacancies' levels were 0.5 eV from measured ones on average."}, "notes": ["Charges from +3 to −3 were calculated, in a supercell of 68 atoms whose images lie 9.9 Å apart. There, at one mean-value k-point, away from Γ, VASP relaxed 21 defect structures with PBEsol, and then, with r²SCAN, the best at each charge that the defect held. A relaxation stops, often at its first step in the second functional, once it is predicted to gain under 4 meV more in the first or 8 meV in the second, and that gain is counted. One that runs out of steps may have up to 50 meV left. The size correction (after Kumagai and Oba) uses a static permittivity of 9.1 to 9.2 by axis.", "The remaining notes are on the crystal's structure and ground state.", "The gap in r²SCAN is typically 20 to 30% too narrow, by our tests."], "caution": "Some of these results are doubtful; see the notes after them.", "values": {"host_band_gap_eV": 1.8, "stable_charges": [1, 0, -1], "further_charges_may_be_stable": true, "transition_levels": [{"charges": "+1/0", "above_valence_band_eV": 0.92, "below_conduction_band_eV": 0.88}, {"charges": "0/-1", "above_valence_band_eV": 1.68, "below_conduction_band_eV": 0.13}]}, "structure": {"cell": {"a": 3.293, "c": 4.661}, "sites": [["B", "2g", 0, 0.5, 0.2624], ["As", "1a", 0, 0, 0], ["P", "1c", 0.5, 0.5, 0.5]], "relaxed_in": "r²SCAN", "starting_structure": "a calculated one from the Alexandria database"}, "ground_state": {"method": "r²SCAN", "program": "our DFT code", "energy_above_hull_meV_per_atom": 29, "magnetic_order": "none"}, "notes_on_the_results": {"notes": ["VASP then ran HSE06 on four of the defect's structures and on the perfect cell, with the atoms held. Those are the states that were stable in r²SCAN or might become so, and the hybrid hasn't tested any other charge. The valence-band top is the perfect cell's highest level, moved by r²SCAN's step from its k-point to the true top, and the gap of 1.8 eV is HSE06's by our DFT code.", "As the Fermi level rises through the gap, the defect's charge goes from +1 to 0, then −1. (+1/0) lies 0.92 eV above the valence-band top and 0.88 eV below the conduction-band bottom. (0/−1) lies 1.68 eV above the valence-band top and 0.13 eV below the conduction-band bottom.", "Counting from the valence-band top, the study from r²SCAN's energies, in the same gap, has (+1/0) at 0.81 eV; (0/−1) at 1.80 eV.", "At a charge of +1, its 4 nearest B (at first 2.05 Å away) move about 0.1 Å outwards. At a charge of 0, with one unpaired electron and 58% of the atoms' spin on two B, its 4 nearest B (at first 2.05 Å away) move about 0.05 Å outwards. At a charge of −1, its 4 nearest B (at first 2.05 Å away) move by up to 0.3 Å inwards.", "The study in r²SCAN has these doubts, which the hybrid hasn't tested. With the Fermi level at the conduction-band bottom, P on As's site and a distant vacancy of P together cost 3.2 eV less, so there this vacancy may turn into such a pair."]}, "run_times": {"this_property": ["Our DFT code, r²SCAN single point (4 atoms, 245 k-points): 5 s on 4 vCPUs (Intel Xeon).", "Our DFT code, HSE06 single point with band energies (4 atoms, 256 k-points, bands at 3 k-points): 16 s on 16 vCPUs (Intel Xeon).", "Our DFT code, r²SCAN single point with band energies (4 atoms, 567 k-points, bands at 4 k-points): 7 s on 4 vCPUs (Intel Xeon).", "Our DFT code, r²SCAN DFPT Γ-point phonons, permittivity and Born charges with their ground state (4 atoms, 490 k-points, 1,690-point k-mesh for the density and further k-points of its own for the field's response): 53 s on 4 vCPUs (AMD EPYC).", "pydefect, finite-size charge corrections, 28 runs: 2 to 3 s each on 4 vCPUs, summing to 74 s.", "Its runs, timed or not, include those on the perfect crystal, and the semilocal search for the defect's structures."]}}